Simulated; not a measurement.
{"formula": "Co", "space_group": "P6_3/mmc", "property": "relaxed structure and ground state", "method": {"name": "rVV10", "program": "VASP 6.6.1", "in_general": "The crystal is relaxed with density functional theory in VASP, a plane-wave PAW code, using rVV10, a nonlocal van der Waals functional, with spin. DFT starts from a learned potential's guess (PET-MAD or PET-OMat) where that lies near the starting structure, and from the starting structure too where the guess goes far. A few collinear magnetic orders are tried wherever a moment survives, and the relaxation keeps the starting symmetry unless such an order lowers it. All this is at 0 K, for perfectly ordered crystals, without zero-point energy, spin–orbit coupling or a Hubbard U. VASP gives the energies, forces and stresses, and our own optimiser moves the atoms and the cell, with the stress corrected for the finite cutoff.", "caveats": ["This functional's exchange is a GGA's, which makes a magnetic insulator's gap far too narrow, or closes it. In our test rev-vdW-DF2 gave NiCl₂ 1.0 eV, where HSE06 gave 4.2."]}, "notes": ["This functional's exchange is a GGA's, which makes a magnetic insulator's gap far too narrow, or closes it. In our test rev-vdW-DF2 gave NiCl₂ 1.0 eV, where HSE06 gave 4.2."], "structure": {"cell": {"a": 2.504, "c": 4.049}, "sites": [["Co", "2c", "1/3", "2/3", 0.25]], "relaxed_in": "rVV10", "starting_structure": "a measured one from the Crystallography Open Database", "before_relaxation": {"space_group": "P6_3/mmc", "cell": {"a": 2.507, "c": 4.07}, "sites": [["Co", "2c", "1/3", "2/3", 0.25]]}}, "values": {"volume_Å3_per_atom": 10.99, "density_g_per_cm3": 8.9, "formation_energy_eV_per_atom": 0.0, "band_gap_eV": 0.0, "magnetic_order": "ferromagnetic", "net_spin_moment_μB_per_formula_unit": 1.58, "largest_atomic_spin_moment_μB": 1.66}, "measured": ["Measured at an unlisted temperature: a = 2.507 Å and c = 4.070 Å (Taylor and Floyd, Acta Crystallographica, 1950; COD 9010967). The relaxed volume is 0.8% smaller."], "notes_on_the_results": {"notes": ["Relaxed Co: space group P6_3/mmc, 2 atoms in the primitive cell, 10.99 Å³ per atom, 8.90 g/cm³", "Neighbours: Co has 12 Co (6 at 2.49 and 6 at 2.50 Å) [anticuboctahedron].", "Formation energy: 0.000 eV per atom, from ferromagnetic hcp Co (space group P6_3/mmc).", "Magnetism: ferromagnetic, with a net moment of 1.58 μB per formula unit (μ₀M = 1.677 T). The moments within atomic spheres, whose radii are about 0.4 of each atom's shortest bond and so grow with it, are Co 1.66 μB.", "This is the lowest state found from nine collinear starts. On the structure relaxed from parallel spins, rougher runs with fewer k-points give the states these energies in meV per Co, by the share of Co–Co pairs that are opposed: parallel, 0; half at 2.49 Å, none at 2.50 Å and 1/3 at 4.33 Å, +117; 1/3 at 2.49 Å, 2/3 at 2.50 Å and 4/9 at 4.33 Å (1.1 μB on Co), +185; half at 2.49 Å, 2/3 at 2.50 Å and 4/9 at 4.33 Å (0.9 μB on Co), +189; all at 2.49 Å, none at 2.50 Å and 2/3 at 4.33 Å (0.8 μB on Co), +212. With each relaxed and with the full k-points, the best other state lies 105 meV per Co higher. The list leaves out further states, from +199 up.", "Band gap (rVV10): none, so it is a metal. The density of states at the Fermi level, averaged over about 0.1 eV, is 0.89 per eV per atom. Its spin polarisation is 64%, in favour of the minority spin."]}, "run_times": {"this_calculation": ["VASP, rVV10 single point, 13 runs (light settings): from 18 s (2 atoms, 2,250 k-points) to 7.2 min (8 atoms, 768 k-points, spin-polarised) on 16 vCPUs, summing to 22 min.", "The learned potential PET-OMat, finite-difference Hessian to precondition DFT's relaxation, 4 runs: from 9 s to 11 s (both of those: 2 atoms) on 4 vCPUs (AMD EPYC), summing to 39 s.", "VASP, rVV10 relaxation, 4 runs (spin-polarised): from 87 s (2 atoms, 2,560 k-points, 4 steps) to 5.7 min (4 atoms, 3,024 k-points, 3 steps) on 16 vCPUs, summing to 14 min.", "VASP, rVV10 single point with band energies (2 atoms, 5,733 k-points, bands at 356 k-points, spin-polarised): 64 s on 16 vCPUs (AMD EPYC).", "Together these used 10 vCPU-hours."]}}